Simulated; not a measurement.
{"formula": "CaLaS2", "space_group": "P4/mmm", "property": "optical response and colour of a metal", "method": {"name": "r²SCAN", "program": "dft", "known_error": "In our tests on 21 metals, its reflectance near 633 nm missed the measured one by 4 percentage points in the median, but by 19 to 28 in copper, TiN and AuAl₂, and in an earlier test by 38 in VN."}, "notes": ["The spectrum is that of independent particles, without local fields or spin–orbit coupling. The free electrons' damping isn't calculated, but taken as 0.1 eV. The transitions between bands are smeared by 0.1 eV, and their lifetimes, which would smooth peaks and dips, are left out.", "A reflectance is a flat surface's at normal incidence, and the colour is that of its mirror reflection in daylight. They and ε are means over polarisations. The film is free-standing and has that mean ε, and the sunlight is AM1.5G. The sphere is far smaller than the wavelength, and a value for a range is a mean over photon energy. The dip is the lowest clear local minimum from 390 to 750 nm, and its place is only rough.", "r²SCAN misplaces the f levels of La, so the transitions from or to them are unreliable.", "The lowest plasmon is taken as the first energy at which ε₁ rises through zero with an ε₂ under 2, or under 5 if that zero is sharp. The strongest peak of energy loss can lie far higher."], "caution": "Some of these results are doubtful; see the notes after them.", "values": {"unscreened_plasma_energy_of_free_electrons_eV": 4.44, "least_unscreened_plasma_energy_over_polarisations_eV": 4.16, "polarisation_of_plasmon_and_onset": "none, as they are those of the mean ε", "lowest_plasmon_eV": 1.82, "interband_onset_eV": null, "width_of_clear_window_above_plasmon_eV": 0.06, "reflectance_percent": {"450 nm": 7, "550 nm": 11, "633 nm": 9, "650 nm": 9}, "permittivity_at_633_nm": {"ε1": 1.0, "ε2": 1.5}, "dip_in_reflectance": {"wavelength_nm": 440, "reflectance_percent": 7}, "interband_ε2": {"0.5 eV": 0.63, "0.75 eV": 0.26, "1 eV": 0.24, "1.25 eV": 0.47, "1.5 eV": 0.95, "2 eV": 1.4, "3 eV": 0.64, "5 eV": 4.0}, "colour_CIELAB": {"L*": 38, "a*": -2, "b*": 11, "C*": 11}, "sunlight_absorbed_by_an_opaque_piece_percent": 54, "daylight_through_a_10_nm_film_percent": 82, "width_of_hyperbolic_range_eV": 0.0, "absorption_of_a_small_sphere_in_water_um2_per_um3": {"400 to 700 nm": 13, "700 to 1350 nm": 37}, "mean_interband_ε2_from_800_to_2500_nm": 0.44}, "structure": {"cell": {"a": 4.103, "c": 5.821}, "sites": [["Ca", "1a", 0, 0, 0], ["La", "1d", 0.5, 0.5, 0.5], ["S", "1b", 0, 0, 0.5], ["S", "1c", 0.5, 0.5, 0]], "relaxed_in": "r²SCAN", "starting_structure": "a calculated one from the Open Quantum Materials Database"}, "ground_state": {"method": "r²SCAN", "program": "dft", "energy_above_hull_meV_per_atom": 52, "magnetic_order": "none"}, "notes_on_the_results": {"notes": ["The free electrons' plasma energy is 4.44 eV (4.6 across c and 4.2 along c). With the transitions between bands, the lowest plasmon lies at 1.82 eV, where the mean ε₁ rises through zero and ε₂, with the free electrons' part, is 1.2. By axis, the lowest plasmons are: 1.83 eV across c and 1.80 eV along c.", "Up to 8 eV, the mean ε₂ of the transitions between bands has local peaks of 2.0 at 2.2 eV and 8.1 at 5.6 eV. It is already over 1 at 0.3 eV, the lowest energy that is looked at, so no onset is given. But it falls under 1 higher up. Counting only energies below 5 eV, it stays there longest from 0.43 eV, and that stretch ends at 1.87 eV. It stays under 1 from the plasmon up to 1.87 eV, which is a clear window of 0.06 eV, less than the transitions are smeared by.", "Between 0.5 and 5 eV, a small sphere of it in water absorbs with its most prominent peak at 1.52 eV, where its cross-section for each volume is 169 μm² per μm³ and ε is −3.4 + 0.68i for the polarisation that absorbs most. The sphere's plasmon needs ε₁ near −3.5 and a small ε₂.", "From 6.71 eV to 7.02 eV, ε₁ is negative for one polarisation and positive for another. But to count as hyperbolic it has to be larger in size than ε₂ in both, and no such range is 0.05 eV wide. Within that stretch it comes nearest at 6.92 eV, where ε is 2.1 + 6.9i across c and −0.53 + 5.8i along c."]}, "run_times": {"this_property": ["r²SCAN single point with independent-particle optics (4 atoms, 640 k-points, 320-point k-mesh for the optics, 63 bands, k·p interpolation between the k-points): 35 s on 4 vCPUs (AMD EPYC)."]}}